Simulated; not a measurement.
{"formula": "Na3LaCe2Se6", "space_group": "C2/m", "property": "effective masses", "method": {"name": "r²SCAN+rVV10 without spin–orbit coupling or phonons, as the bare bands' conductivity masses, averaged over each edge's carriers at 300 K", "program": "The DFT code and BoltzTraP2 26.3.1"}, "notes": ["A carrier's mass is the harmonic mean over directions.", "The distance to the next band is the least at one k-point, among the states within 0.1 eV of the edge.", "The moments are held in their order, which a real crystal may have lost at 300 K. Another order, even of nearly the same energy, can halve or double a heavy mass.", "Values are capped at 50 mₑ. A heavier mass is only rough, and the interpolation's noise can make it far too light.", "Coordinates of k are in the reciprocal axes of the conventional cell.", "The remaining notes are on the crystal's structure and ground state.", "r²SCAN leaves the 4f electron of trivalent Ce at the Fermi level, which can make an insulator a metal. A partly filled 4f shell has several states in r²SCAN, and a calculation can end in one that is up to 0.1 eV per atom above the lowest.", "r²SCAN+rVV10 can choose the wrong magnetic order, or give one to a crystal that really has none."], "caution": "Some of these results are doubtful; see the notes after them.", "values": {"electron_mass_mₑ": 6.9, "electron_masses_by_direction_mₑ": {"at 3° from the normal to the bc plane": 6.6, "at 3° from c": 6.9, "along b": 7.3}, "electron_density_of_states_mass_mₑ": 7.4, "effective_density_of_conduction_states_at_300_K_per_cm3": 5e+20, "conduction_bottom_at": "zone-boundary point k = (0, 1, 0)", "distance_to_the_next_conduction_band_of_its_spin_eV": 0.0, "hole_mass_mₑ": "over 50", "hole_masses_by_direction_mₑ": {"at 14° from c": "over 50", "along b": "over 50", "at 14° from the normal to the bc plane": "over 50"}, "hole_density_of_states_mass_mₑ": 33, "effective_density_of_valence_states_at_300_K_per_cm3": 4.8e+21, "valence_top_at": "Γ", "distance_to_the_next_valence_band_of_its_spin_eV": 1.52}, "structure": {"cell": {"a": 7.479, "b": 12.954, "c": 7.28, "beta": 110.03}, "sites": [["Na", "2a", 0, 0, 0], ["Na", "4g", 0, 0.3332, 0], ["La", "2d", 0, 0.5, 0.5], ["Ce", "4h", 0, 0.1667, 0.5], ["Se", "4i", 0.2444, 0, 0.7413], ["Se", "8j", 0.2483, 0.332, 0.7407]], "relaxed_in": "r²SCAN+rVV10", "starting_structure": "a calculated one from the Alexandria database"}, "ground_state": {"method": "r²SCAN+rVV10", "program": "dft", "energy_above_hull_meV_per_atom": 0, "magnetic_order": "antiferromagnetic", "kind_of_order_is_decided_in_this_method": false}, "notes_on_the_results": {"notes": ["The valence band comes within 0.02 eV of its top at the zone-boundary point k = (0, 1, 0) too.", "Holes, whose edge lies at Γ: 740 mₑ at 14° from c, 1600 along b and 1900 at 14° from the normal to the bc plane, with a harmonic mean of 1200. Their band comes within 0.02 eV of that edge at the zone-boundary point k = (0, 1, 0), where the gap counts as direct. Their density-of-states mass, with all bands and valleys, is 33.1 mₑ. At the edge's own wavevector, the next band of its spin lies 1.56 eV lower. Among the states within 0.1 eV of the edge, that vertical distance falls to about 1.52 eV.", "HSE06 puts a band edge in another valley, so the masses may differ from these.", "The gap of these bands, 0.99 eV, is well under HSE06's, 2.88, so their edges may be other states than the real ones, or have other shapes.", "The conduction band may be cerium's 4f, which r²SCAN misplaces.", "The remaining notes are on the crystal's structure and ground state.", "The magnetic order is undecided, since the lowest states are too close to rank with confidence.", "The gap depends on the order: in r²SCAN+rVV10 and on the same k-points, another state, with a net moment of 2.0 μB per formula unit, has a gap that is 0.11 eV narrower.", "Beside the open 4f shell of trivalent Ce, the gap in r²SCAN+rVV10 usually opens at the 4f levels, and one of this size was typically a third of HSE06's in our tests."], "on_the_method": {"known_error": "We have no test on magnets or on bands as narrow as its electrons' and holes', whose masses depend strongly on the functional, and whose real carriers often hop as small polarons."}}, "run_times": {"this_property": ["r²SCAN+rVV10 single point with band energies, 6 runs (12 atoms, 5×5×5 k-mesh, spin-polarised): from 2.4 min (bands at 25 k-points) to 4.4 min (bands at 269 k-points) on 16 vCPUs, summing to 20 min.", "BoltzTraP2, band interpolation and Boltzmann transport (12 atoms, 14 bands, 540 irreducible k-points): 22 s on 4 vCPUs (AMD EPYC).", "Together these used 5.3 vCPU-hours."]}}